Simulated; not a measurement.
{"film": "CoAl", "face": "CoAl(110)", "precursor": "CoCp2", "co_reactants": ["Al(CH3)3"], "abbreviations": {"CpH": "cyclopentadiene, C5H6", "Cp": "cyclopentadienyl, C5H5"}, "about": "A calculated cycle of thermal atomic layer deposition (ALD), in growth on one face of the film itself, so it says nothing of nucleation on another material. Its values are calculated, and use a measurement only where they say so. The precursor and the process may never have been tried, and volatility wasn't calculated. * marks an adsorbed species, (g) a gas and (s) a solid. Formulas show which atoms are joined, and no multiple bonds.", "caveat": "In rev-vdW-DF2's tests of this slab with Cl, CO and an adatom, a finer k-mesh than the energies' moved an energy of adsorption by up to 0.02 eV (0.8%), a wider cell (where the site was the same) by 0.006 eV (0.3%), and more held layers by 0.04 eV (1.9%), where the percentages are of those energies' mean size. The clean slab has no moment in rev-vdW-DF2, but r²SCAN+rVV10 has a magnetic state that is 41 meV an atom lower, which isn't used.", "series": ["Thermal ALD on CoAl(110) with Al(CH3)3, in which the metal's precursor changes", "Thermal ALD on CoAl(110) from CoCp2, in which the co-reactant changes", "Thermal ALD from CoCp2 and Al(CH3)3, in which the film or its face changes"], "conditions": "CoCp2 at 10 Pa for 2 s, then Al(CH3)3 at 100 Pa for 10 s, each followed by 5 s in vacuum. Single Al(CH3)3 units are in equilibrium with larger molecules, which are taken to land as such units with no barrier.", "method": {"slab": "The slab was cut from the crystal at rev-vdW-DF2's lattice (a = 2.839 Å), and is 6.2 Å thick, with its lowest 50% of atoms held and Al and Co outermost. It's the face that NiAl and RhAl have lowest in rev-vdW-DF2, and its surface energy is 5% above that of CoAl's own lowest, (210), at the middle of the film's range of chemical potentials.", "dft": "Plane-wave PAW DFT in our DFT code. Each adsorbed fragment and each step was calculated alone on a slab about 11 to 14 Å wide. Learned potentials proposed poses and paths, and rev-vdW-DF2 gave the structures and the adsorbates' harmonic vibrations. r²SCAN+rVV10, optB88-vdW and RPBE are single points on those. optB88-vdW is close kin to rev-vdW-DF2, so their agreement shows little. RPBE has no dispersion, and can leave a molecule unbound on those structures, which acts as a false barrier to its landing, so its kinetics means little for bulky precursors. r²SCAN+rVV10 would make this slab a magnet, so for states with a moment it ran without spin, and rev-vdW-DF2's change with spin was added. ", "network": "The steps were listed by rule: the loss of each ligand, the scissions of small fragments, chosen transfers of H and of ligands, and the ways to volatile products. A step outside that list may be faster. A metal complex or silane that any of our cycles doses is taken only in the pose in which it lands, even where a step makes it on the face. Some have a form that is lower by 0.2 to about 2 eV, so such a step can be far too slow. A larger ligand breaks down only by the one or two routes that a rough search with the learned potential PET-MAD found easiest, and takes H in one order. That choice matters: for one Ru precursor, adding other cycles' carbon fragments cut the growth 7 to 600 times, and the precursor's own deposition thousands of times. The co-reactant by itself runs on all this cycle's steps, which depend on the precursor's ligands, so its own deposit, and whether growth counts as self-limited, can differ greatly between cycles on one face.", "rates": "Harmonic transition-state theory, on the adsorbates' own modes less a saddle's lowest, with those under 50 cm⁻¹ raised to that, and ideal gases with their full entropy. There's no tunnelling, and equivalent paths count once. Diffusion and a molecule's landing in its adsorbed state are assumed to have no barrier. An atom joins or leaves a solid, with no barrier, as a bare adatom. On a flat face a lone one usually lies well above the solid, so the last ligand may leave more easily at a real step or island. A metal atom can also do so with one of the face's O, as at a kink, and in a further run with one halogen. Either can give etching, which may or may not be real. Where DFT's layers of a compound film's own elements, or of Al or Zn, gather into islands, atoms also pass straight between those and the solids, which can speed etching as well as growth, though a step's values are a lone adatom's. Other atoms first have to leave theirs.", "simulation": "Our own mean-field rate equations, with 15 sites a nm² and nothing fitted to measurements, ran from the clean face for up to 100 cycles. Residues can go on building up for thousands, so even a growth that isn't marked as still changing may later fall, or stop. By-products never return, one with a metal, Si or B but no C or H leaves no faster than its vapour pressure in that functional allows (where it isn't also a reactant, and the calculated solids and 100 Pa of O2 can make it up; RPBE's is often many powers of ten above the others', and can give false etching), and the face keeps its structure. In a cycle, residues stay on top and block the face, and a solid that their chemical potentials favour is only noted. The precursor was also run by itself, on the steps that all its cycles on this face share, and once more with its metal's carbides, nitrides, oxides and phosphides free to grow and one atomic layer of the film within reach. Any carbon of its own can also become graphite, with no barrier, in a third such run, and in no other. In those three its own O, and its N except on a nitride, are crowded as its other fragments are. No other solid has a surface of its own, so the model can miss the growth of an oxide that ends a real window. The cycles ended sooner only where they repeated exactly, or were very slow to integrate. Any others are marked as still changing if their deposit varied by over 5% plus 0.005 atoms a nm² in the last 30, unless they swing. A swing's mean can depend on the time steps. The metal and each calculated compound of the film's two elements can grow, with no barrier to nucleation or to mixing, though a bare metal atom reaches a compound only through its pure solid, and one atomic layer of the earlier film can react in each cycle, or in the whole of a reactant's run by itself. Many windows rest on that depth. Bare foreign adatoms that are under 1e-20 a site name no solid, unless the face also holds islands of them, or bare carbon chains.", "crowding": "A fragment's binding weakens as in DFT's layers of it, or of one with the same two or more atoms other than H, and steeply beyond the densest, which a small cell can make too sharp for a large ligand. Any other, and NH3, is raised by the layer's spreading pressure times its van der Waals footprint, and if it's volatile by at most its binding. Any attraction in DFT's layers is left out, unless single atoms gather into islands. A gas with a calculated vapour pressure counts as volatile above 1e-4 Pa, a sharp switch that can itself start or stop the growth. Only this cycle's own layers lend their curves, so another cycle on this face may crowd the same fragment differently. A molecule that may lie on top of the layer takes almost no room, so one that evaporates slowly can pile up past a layer. A metal complex's saddle is raised as its reactants are, and any other by the mean of its two sides. There are no hydrogen bonds between unlike species, so NH3 and H2O are hindered too much. In 5678 of our rev-vdW-DF2 calculations of a fragment or a saddle in a layer of another, made after this rule was chosen, the mean rise was 0.52 eV, and 0.80 eV by this rule, whose mean error was 0.50 eV (77% of the rises' mean size). 40% of those layers were of O, CO, Cl or F, and 75% on pure metals. A full layer can jam, since a step's products need their whole size in it, which can give a false lack of growth. Growth can be very sensitive to those sizes: making one residue 7% smaller cut one cycle's a hundredfold, and giving fragments that differ only in H their own sizes, in place of one, moved some onsets by over 200 K, in several functionals alike. The model also assumes that H crowds only H, that bare metal atoms crowd only each other, that a co-reactant's own O, N, halogen, Si, B, Al or Zn species crowd only each other (but for O beside a halide or oxide precursor), and that all the rest crowd each other. In DFT's layers those groups do crowd each other. The assumption stands in for a real layer's defects and for reactions on top of it, so the groups' amounts can add up to more than a real face holds. One further run has a single group. Where a layer was calculated in two cells, and its lone fragment binds more strongly in the wider one than in the narrower, that gain is left out, as is any smaller repulsion."}, "checks_against_measurements": ["This model missed our pass mark against published processes (70% of each outcome right, and temperatures within 50 K, better than guessing their median and 75% in order). So did an earlier version, whose cases guided its changes. It ran at its own doses, on flat faces, and is fitted to no case, but wasn't built blind to any. Growth counted, self-limited or not, at any temperature that the paper tried, unless one foreign solid stayed favoured. The figures are rev-vdW-DF2's. Its new cases are too few for a pass. Of 6 processes that grew the metal, it grew it in 3, but all of those are just old cases with one more dose. In 6 that grew an oxide or a nitride, it grew no metal, but nothing else either. For 7 precursors, its temperatures of decomposition were a mean 219 K from the published ones (42% of the absolute temperature; +162 K with its sign), or 120 K (23%; +40 K) if their carbon can become graphite, against 85 K for guessing their median. Many of the published ones are only upper bounds, and one is disputed. On the old cases, which are no test of the changes, it grew the metal in 19 of the 24 that did (RPBE in 4, and rev-vdW-DF2 in 2 if every adsorbate crowds every other), and wrongly in 3 of the 11 that didn't. It was off by 78 K (16%; +58 K) in 18 lowest reported temperatures of growth, against 47 K for guessing, and by 267 K (50%; +255 K) in 8 of decomposition, or 126 K (24%; +37 K) with graphite, against 86 K. Temperatures outside 50 to 650 °C count as those ends, and without graphite 9 of the 15 precursors didn't decompose below 650 °C. Most of the processes that grew the metal burn the ligands of Ru, Rh or Ir, and none confirms the model's growth from a chloride, or of a silicide or an aluminide.", "Against the tabulated enthalpies of 26 whole reactions of 12 precursors (halides, carbonyls and RuO₄), for each molecule of precursor, the mean absolute error was 1.57 eV (47% of the mean size) in rev-vdW-DF2, 1.59 (47%) in r²SCAN+rVV10, 1.94 (57%) in optB88-vdW and 1.76 (52%) in RPBE. Every one was too far uphill in every method, so the methods' spread doesn't show this error. VASP repeated three of them in all but RPBE, and was a further 0.05 to 0.36 eV uphill (2% to 13% of the error). In rev-vdW-DF2, 93 differences between them of over 0.3 eV (5.1 on average) were 15% off, and 95% had the right sign. So rev-vdW-DF2 missed our pass mark (0.5 eV and 15%). For 3 that burn two precursors' ligands, the mean absolute error was 5.53 eV (8.9% of the mean size) in rev-vdW-DF2, 4.46 (7.1%) in r²SCAN+rVV10, 5.67 (9.1%) in optB88-vdW and 4.88 (7.8%) in RPBE. So rev-vdW-DF2 missed our pass mark (the same).", "Against 15 barriers of small molecules on Ru, Rh, Ir and NiAl, derived from measurements (three are those of functionals that match molecular beams, one of them RPBE), the mean absolute error was 0.41 eV (46% of the mean size) in rev-vdW-DF2, 0.50 (55%) in r²SCAN+rVV10, 0.35 (39%) in optB88-vdW and 0.16 (18%) in RPBE. On average rev-vdW-DF2 put the 7 from the gas 0.56 eV (77%) too low, the 5 splittings on the surface 0.29 eV (31%) too low and the 3 recombinations 0.28 eV (22%) too high. In rev-vdW-DF2, 29 differences between them of over 0.2 eV (0.87 on average) were 58% off, and 86% had the right sign. So rev-vdW-DF2 missed our pass mark (0.2 eV and 25%, with differences under 50% off and 85% right in sign). RPBE met it. Trends between faces are barely tested. No measured case had a halogen, a precursor or a large ligand, or was on Mo or a silicide.", "Against 9 binding energies of H, O and small molecules on Ru, Rh and Ir, derived from measurements, the mean absolute error was 0.33 eV (29% of the mean size) in rev-vdW-DF2, 0.49 (43%) in r²SCAN+rVV10, 0.33 (29%) in optB88-vdW and 0.29 (25%) in RPBE. In rev-vdW-DF2, all of them were too strong. RPBE's error is mostly that of NH₃ and two alkanes, which it binds too weakly or not at all. In rev-vdW-DF2, 7 differences between them of over 0.2 eV (0.61 on average) were 25% off, and 100% had the right sign. So rev-vdW-DF2 missed our pass mark (0.2 eV and 25%, with differences under 50% off and 85% right in sign). Trends between faces are barely tested. No measured case had a halogen, a precursor or a large ligand, or was on Mo or a compound."], "this_network": {"fragments": 52, "steps": {"with a saddle": 64, "with no saddle on their lowest proposed path": 2, "with an estimated top": 2}, "layers": 11}, "how_steps_are_given": "Each functional's list is the reaction energy and the barrier (electronic, in eV), and log10 of the rate constant per second at 200, 300 and 400 °C. All are for the bare face, and count from reactants that lie apart, so crowding changes them. A rate is the constant times each reactant's coverage, and a landing's is for one site at its dose's pressure. The bonds and the prefactor are rev-vdW-DF2's, and the prefactor goes with the electronic barrier at 300 °C. The lists of fastest steps rank only scissions, chosen transfers and desorption, and not additions or most other reverse steps, which may be faster.", "cycle": {"simulation": "rev-vdW-DF2's at 400 °C", "outcome": "no growth of CoAl, with solid C favoured", "route": "A closed route for one unit of film, which doesn't run at any useful rate. It's pieced together from the commonest steps in any of that simulation's cycles, with a preference for taking up a co-reactant and for ordinary by-products. It builds more of a large ligand than it takes up, by running that ligand's breakdown backwards. That is unlikely to be real, as the listed steps can make few other large molecules.", "net": {"reaction": "CoCp2(g) + 47/14 Al(CH3)3(g) → CoAl(s) + 33/14 Al(CH3)2Cp(g) + 25/7 CH4(g)", "electronic energy, and free energy at 200, 300 and 400 °C with each gas at 1 bar, in eV": {"rev-vdW-DF2": [-3.72, -3.9, -3.96, -4.01], "r²SCAN+rVV10": [-3.6, -3.78, -3.83, -3.89], "optB88-vdW": [-3.55, -3.73, -3.79, -3.84], "RPBE": [-3.33, -3.51, -3.56, -3.61]}, "agreement": "The functionals agree on the sign at 300 °C, where they differ by up to 0.40 eV, or 11% of its mean size.", "by_other_methods": {"about": "Enthalpy at 298 K, partly from measurement. The gases and the solid's free atoms are in each method, in Gaussians, with rev-vdW-DF2's vibrations. The atoms condense by their elements' measured enthalpies of sublimation (CRC Handbook, 2000), and a compound forms from its elements in rev-vdW-DF2. It has no spin–orbit coupling, whose lowering of a heavy atom would put deposition further downhill. No rate or simulation uses it. Against the tabulated enthalpies of 12 reductions of gaseous halides and oxides by H₂, the mean absolute error was 0.46 eV (20% of the mean size) in ωB97M-V, 0.55 (23%) in ωB97M(2) and 0.35 (15%) in CCSD(T). So ωB97M-V missed our pass mark (0.5 eV and 15%). On the 26 reactions by which the slabs' methods were checked, the mean absolute error was 0.72 eV (21% of the mean size) in ωB97M-V, 0.85 (25%) in ωB97M(2) and 0.32 (9.4%) in CCSD(T). On the 3 that burn ligands, the mean absolute error was 1.68 eV (2.7% of the mean size) in ωB97M-V, 1.68 (2.7%) in ωB97M(2) and 0.32 (2.1%) in CCSD(T) (on the 1 that gave a value). No scored case had Rh or Ir. The double hybrid ωB97M(2) can break down on Ni and Co complexes: it gives 4.0 eV for Ni(CO)4 → Ni + 4 CO, over twice CCSD(T)'s 1.9. No scored case had Co.", "enthalpy_at_25_°C_eV": {"ωB97M-V": -3.82, "ωB97M(2)": -2.12}}}, "doses": [{"dose": "CoCp2", "sum": "33/14 CoAl(s) + CoCp2(g) + 5/21 Al(CH3)2* + 5/14 CCHCHCHC* → 47/14 Co(s) + 33/14 Al(Cp)* + 5/21 Al(CH3)* + 0.07937 CCC*", "steps": [{"step": "CoCp2(g) → CoCp2*", "rev-vdW-DF2": [-1.34, 0.0, 3.8, 3.7, 3.7], "r²SCAN+rVV10": [-1.46, 0.0, 3.8, 3.7, 3.7], "optB88-vdW": [-1.2, 0.0, 3.8, 3.7, 3.7], "RPBE": [0.12, 0.12, -3.1, -2.8, -2.6]}, {"step": "CoCp2* → Co(cyclo[CCHCHCHCH])(Cp)* + H*", "rev-vdW-DF2": [-1.8, 0.08, 12.8, 13.0, 13.0], "r²SCAN+rVV10": [-1.74, 0.14, 12.2, 12.4, 12.6], "optB88-vdW": [-1.78, 0.09, 12.7, 12.9, 13.0], "RPBE": [-1.45, 0.1, 12.6, 12.8, 12.9], "bonds_at_the_saddle": "C–H 1.48 Å", "log10_prefactor": 13.7}, {"step": "Co(cyclo[CCHCHCHCH])(Cp)* → Co(Cp)* + cyclo[CCHCHCHCH]*", "rev-vdW-DF2": [0.49, 0.9, 4.0, 5.6, 6.8], "r²SCAN+rVV10": [0.59, 0.95, 3.4, 5.2, 6.4], "optB88-vdW": [0.41, 0.83, 4.7, 6.3, 7.3], "RPBE": [0.37, 0.97, 3.2, 5.0, 6.2], "bonds_at_the_saddle": "Co–C 2.82 Å", "log10_prefactor": 13.5}, {"step": "Co(Cp)* → Co* + (Cp)*", "note": "Its top is the highest of several saddles.", "rev-vdW-DF2": [0.71, 1.34, -1.1, 1.3, 2.9], "r²SCAN+rVV10": [-2.6, 0.0, 1.8], "optB88-vdW": [0.83, 1.39, -1.6, 0.9, 2.6], "RPBE": [1.63, -4.1, -1.2, 0.8], "bonds_at_the_saddle": "Co–C 2.05 Å", "log10_prefactor": 13.1}, {"step": "CCHCHCHC* → cyclo[CCCHCHCH]*", "times": "5/14", "rev-vdW-DF2": [1.17, 1.66, -4.7, -1.6, 0.5], "r²SCAN+rVV10": [1.2, 1.76, -5.7, -2.5, -0.2], "optB88-vdW": [1.6, -4.0, -1.1, 1.0], "RPBE": [1.21, 1.76, -5.7, -2.5, -0.2], "bonds_at_the_saddle": "C–C 2.10 Å", "log10_prefactor": 13.0}, {"step": "Al(CH3)2* → Al(CH3)* + CH3*", "times": "5/21", "note": "Its lowest proposed path had no saddle. Any further barrier is the height of a pose on that path over the lowest one.", "rev-vdW-DF2": [-0.71, 0.0, 13.0, 12.8, 12.6], "r²SCAN+rVV10": [-0.95, 0.0, 13.0, 13.1, 13.1], "optB88-vdW": [-0.56, 0.0, 12.2, 12.0, 11.9], "RPBE": [-0.51, 0.0, 11.5, 11.5, 11.5], "log10_prefactor": 12.8}, {"step": "CH3* → CH2* + H*", "times": "5/21", "rev-vdW-DF2": [-0.11, 0.39, 9.9, 10.5, 10.9], "r²SCAN+rVV10": [-0.19, 0.43, 9.5, 10.2, 10.6], "optB88-vdW": [-0.01, 0.43, 9.4, 10.1, 10.6], "RPBE": [-0.02, 0.44, 9.4, 10.1, 10.5], "bonds_at_the_saddle": "C–H 1.72 Å", "log10_prefactor": 13.9}, {"step": "CH2* → CH* + H*", "times": "5/21", "rev-vdW-DF2": [-0.65, 0.05, 12.9, 12.9, 12.9], "r²SCAN+rVV10": [-0.65, 0.06, 12.8, 12.8, 12.9], "optB88-vdW": [-0.65, 0.06, 12.7, 12.8, 12.8], "RPBE": [-0.62, 0.06, 12.8, 12.8, 12.9], "bonds_at_the_saddle": "C–H 1.50 Å", "log10_prefactor": 13.3}, {"step": "CH* → C* + H*", "times": "5/21", "rev-vdW-DF2": [-0.14, 0.9, 4.3, 5.9, 6.9], "r²SCAN+rVV10": [-0.25, 4.9, 6.3, 7.3], "optB88-vdW": [-0.1, 0.95, 3.8, 5.4, 6.6], "RPBE": [0.11, 1.14, 1.8, 3.8, 5.2], "bonds_at_the_saddle": "C–H 1.53 Å", "log10_prefactor": 13.8}, {"step": "cyclo[CCCHCHCH]* + H* → cyclo[CCHCHCHCH]*", "times": "5/14", "rev-vdW-DF2": [0.44, 0.87, 3.4, 5.1, 6.2], "r²SCAN+rVV10": [0.65, 0.93, 2.8, 4.6, 5.8], "optB88-vdW": [0.42, 0.88, 3.3, 5.0, 6.2], "RPBE": [0.54, 0.86, 3.6, 5.2, 6.3], "bonds_at_the_saddle": "C–H 1.50 Å", "log10_prefactor": 12.7}, {"step": "cyclo[CCHCHCHCH]* + H* → (Cp)*", "times": "19/14", "rev-vdW-DF2": [-0.2, 0.58, 6.9, 8.0, 8.8], "r²SCAN+rVV10": [-0.3, 0.56, 7.0, 8.1, 8.9], "optB88-vdW": [-0.15, 0.6, 6.7, 7.8, 8.6], "RPBE": [-0.2, 0.46, 8.2, 9.0, 9.7], "bonds_at_the_saddle": "C–H 1.69 Å", "log10_prefactor": 13.1}, {"step": "2 C* → C2*", "times": "0.07937", "rev-vdW-DF2": [0.5, 1.68, -4.3, -1.2, 1.0], "r²SCAN+rVV10": [0.77, 1.94, -7.0, -3.5, -1.0], "optB88-vdW": [0.38, 1.67, -4.2, -1.1, 1.1], "RPBE": [0.2, 1.73, -4.9, -1.7, 0.6], "bonds_at_the_saddle": "C–C 2.00 Å", "log10_prefactor": 13.6}, {"step": "C2* + C* → CCC*", "times": "0.07937", "rev-vdW-DF2": [0.07, 1.26, -0.4, 1.9, 3.5], "r²SCAN+rVV10": [0.11, 1.25, -0.3, 2.0, 3.6], "optB88-vdW": [0.14, 1.34, -1.2, 1.3, 3.0], "RPBE": [-0.18, 1.23, -0.1, 2.1, 3.7], "bonds_at_the_saddle": "C–C 1.86 Å", "log10_prefactor": 13.0}, {"step": "Co* → Co(s)", "note": "r²SCAN+rVV10's energy is left out, since the adatom's borrowed change with spin wouldn't cancel against the solid's own. That functional's simulation still uses it.", "reaction_energy_eV": {"rev-vdW-DF2": -0.96, "optB88-vdW": -0.91, "RPBE": -0.7}}, {"step": "CoAl(s) → Co(s) + Al*", "times": "33/14", "reaction_energy_eV": {"rev-vdW-DF2": 0.65, "r²SCAN+rVV10": 0.53, "optB88-vdW": 0.62, "RPBE": 0.77}}, {"step": "Al* + (Cp)* → Al(Cp)*", "times": "33/14", "rev-vdW-DF2": [-0.36, 0.61, 7.0, 8.1, 8.9], "r²SCAN+rVV10": [-0.35, 0.75, 5.6, 7.0, 7.9], "optB88-vdW": [-0.53, 0.49, 8.3, 9.2, 9.8], "RPBE": [-1.15, 0.39, 9.3, 10.1, 10.6], "bonds_at_the_saddle": "Al–C 2.56 Å", "log10_prefactor": 13.5}]}, {"dose": "Al(CH3)3", "sum": "47/14 Co(s) + 33/14 Al(Cp)* + 47/14 Al(CH3)3(g) + 5/21 Al(CH3)* + 0.07936 CCC* → 47/14 CoAl(s) + 33/14 Al(CH3)2Cp(g) + 5/21 Al(CH3)2* + 5/14 CCHCHCHC* + 25/7 CH4(g)", "steps": [{"step": "Al(CH3)3(g) → Al(CH3)3*", "times": "47/14", "rev-vdW-DF2": [-1.33, 0.0, 5.0, 4.9, 4.9], "r²SCAN+rVV10": [-1.7, 0.0, 5.0, 4.9, 4.9], "optB88-vdW": [-1.21, 0.0, 5.0, 4.9, 4.9], "RPBE": [-0.18, 0.0, 0.6, 0.4, 0.4]}, {"step": "Al(CH3)3* → Al(CH3)2* + CH3*, with no saddle by assumption", "times": "47/14", "note": "Many starts of Al(CH3)3* fell apart as they relaxed on the learned potential PET-MAD, so the simulation lets it split and rejoin with no saddle, beside any path that has one. DFT didn't test that.", "reaction_energy_eV": {"rev-vdW-DF2": -0.59, "r²SCAN+rVV10": -0.49, "optB88-vdW": -0.59, "RPBE": -0.69}}, {"step": "Al(CH3)2* → Al(CH3)* + CH3*", "times": "3.119", "values": "as above"}, {"step": "Al(Cp)* + CH3* → Al(CH3)(Cp)*", "times": "33/14", "rev-vdW-DF2": [-0.29, 0.75, 3.4, 4.6, 5.5], "r²SCAN+rVV10": [-0.34, 0.75, 3.4, 4.6, 5.5], "optB88-vdW": [-0.21, 0.9, 1.8, 3.3, 4.4], "RPBE": [0.19, 1.56, -5.2, -2.5, -0.5], "bonds_at_the_saddle": "Al–C 2.47 Å", "log10_prefactor": 11.2}, {"step": "Al(CH3)(Cp)* + CH3* → Al(CH3)2(Cp)*", "times": "33/14", "note": "Its lowest proposed path had no saddle. Any further barrier is the height of a pose on that path over the lowest one.", "rev-vdW-DF2": [1.4, 1.4, -2.0, 0.7, 2.6], "r²SCAN+rVV10": [1.51, 1.58, -3.5, -0.6, 1.5], "optB88-vdW": [1.39, 1.39, -1.8, 0.8, 2.7], "RPBE": [1.49, 1.49, -2.9, -0.1, 1.9], "log10_prefactor": 13.0}, {"step": "Al(CH3)2(Cp)* → Al(CH3)2Cp(g)", "times": "33/14", "rev-vdW-DF2": [1.9, 1.9, -0.1, 3.5, 6.0], "r²SCAN+rVV10": [2.41, 2.41, -5.5, -1.0, 2.2], "optB88-vdW": [1.55, 1.55, 3.6, 6.5, 8.6], "RPBE": [-0.13, 0.0, 13.0, 13.1, 13.1], "log10_prefactor": 20.2}, {"step": "CH3* → CH2* + H*", "times": "1.548", "values": "as above"}, {"step": "CH2* → CH* + H*", "times": "1.548", "values": "as above"}, {"step": "CH* → C* + H*", "times": "25/21", "values": "as above"}, {"step": "Al(CH3)* + H* → Al* + CH4*", "times": "47/14", "rev-vdW-DF2": [0.99, -9.5, -5.6, -2.9], "r²SCAN+rVV10": [1.19, 2.15, -10.4, -6.4, -3.6], "optB88-vdW": [0.93, 2.09, -9.8, -6.0, -3.2], "RPBE": [0.94, 2.12, -10.1, -6.2, -3.4], "bonds_at_the_saddle": "Al–C 2.16 Å, C–H 1.42 Å", "log10_prefactor": 12.5}, {"step": "CH3* + H* → CH4*", "times": "3/14", "rev-vdW-DF2": [0.46, 1.06, 2.0, 4.1, 5.6], "r²SCAN+rVV10": [0.7, 1.21, 0.3, 2.7, 4.4], "optB88-vdW": [0.29, 1.0, 2.6, 4.6, 6.0], "RPBE": [-0.03, 0.9, 3.7, 5.5, 6.7], "bonds_at_the_saddle": "C–H 1.51 Å", "log10_prefactor": 13.4}, {"step": "CH4* → CH4(g)", "times": "25/7", "rev-vdW-DF2": [0.12, 0.12, 11.6, 11.6, 11.6], "r²SCAN+rVV10": [0.13, 0.13, 11.5, 11.5, 11.5], "optB88-vdW": [0.15, 0.15, 11.2, 11.3, 11.3], "RPBE": [-0.05, 0.0, 13.0, 13.1, 12.8], "log10_prefactor": 12.6}, {"step": "Co(s) + Al* → CoAl(s)", "times": "47/14", "reaction_energy_eV": {"rev-vdW-DF2": -0.65, "r²SCAN+rVV10": -0.53, "optB88-vdW": -0.62, "RPBE": -0.77}}, {"step": "CH* + C* → CHC*", "times": "5/14", "rev-vdW-DF2": [0.08, 1.62, -4.4, -1.3, 0.8], "r²SCAN+rVV10": [0.19, 1.71, -5.3, -2.1, 0.1], "optB88-vdW": [0.01, 1.56, -3.7, -0.8, 1.2], "RPBE": [-0.04, 1.66, -4.7, -1.6, 0.5], "bonds_at_the_saddle": "C–C 2.00 Å", "log10_prefactor": 12.9}, {"step": "2 C* → C2*", "times": "5/18", "values": "as above"}, {"step": "C2* + C* → CCC*", "times": "5/18", "values": "as above"}, {"step": "CCC* + H* → CHCC*", "times": "5/14", "rev-vdW-DF2": [0.13, 0.81, 4.2, 5.8, 6.8], "r²SCAN+rVV10": [0.19, 0.9, 3.3, 5.0, 6.2], "optB88-vdW": [0.05, 0.8, 4.3, 5.9, 6.9], "RPBE": [0.15, 0.84, 4.0, 5.5, 6.6], "bonds_at_the_saddle": "C–H 1.68 Å", "log10_prefactor": 12.9}, {"step": "CHCC* + CHC* → CCHCHCC*", "times": "5/14", "rev-vdW-DF2": [-1.02, 0.64, 6.1, 7.3, 8.2], "r²SCAN+rVV10": [-0.87, 0.65, 5.9, 7.1, 8.0], "optB88-vdW": [-1.03, 0.69, 5.5, 6.8, 7.7], "RPBE": [-1.35, 0.55, 7.1, 8.1, 8.8], "bonds_at_the_saddle": "C–C 2.17 Å", "log10_prefactor": 12.9}, {"step": "CCHCHCC* + H* → CCHCHCHC*", "times": "5/14", "rev-vdW-DF2": [-0.36, 1.47, -3.0, -0.3, 1.6], "r²SCAN+rVV10": [-0.25, 1.53, -3.7, -0.9, 1.1], "optB88-vdW": [-0.44, 1.49, -3.2, -0.5, 1.4], "RPBE": [-0.56, 1.52, -3.5, -0.7, 1.2], "bonds_at_the_saddle": "C–H 1.55 Å", "log10_prefactor": 12.6}]}]}, "competing_reactions": {"fastest_steps_of_each_reactant_and_ligand": {"CoCp2*": [{"step": "CoCp2* → Co(cyclo[CCHCHCHCH])(Cp)* + H*", "values": "as above"}, {"step": "CoCp2* → CoCp2(g)", "rev-vdW-DF2": [1.34, 1.34, 4.3, 6.8, 8.5], "r²SCAN+rVV10": [1.46, 1.46, 3.1, 5.8, 7.6], "optB88-vdW": [1.2, 1.2, 5.8, 8.0, 9.6], "RPBE": [-0.12, 0.0, 13.0, 13.1, 13.1], "log10_prefactor": 18.6}, {"step": "CoCp2* → Co(Cp)* + (Cp)*", "note": "Its top is the highest of several saddles.", "rev-vdW-DF2": [-1.5, 0.89, 2.9, 4.6, 5.7], "r²SCAN+rVV10": [-1.45, 0.97, 2.1, 3.9, 5.2], "optB88-vdW": [-1.52, 0.9, 2.9, 4.5, 5.7], "RPBE": [-1.29, 0.89, 3.0, 4.6, 5.8], "bonds_at_the_saddle": "Co–C 2.02 Å", "log10_prefactor": 12.4}], "Al(CH3)3*": [{"step": "Al(CH3)3* → Al(CH3)2* + CH3*", "note": "Its top is the highest of several saddles.", "rev-vdW-DF2": [-0.59, 0.06, 11.9, 12.0, 12.0], "r²SCAN+rVV10": [-0.49, 0.08, 11.6, 11.8, 11.8], "optB88-vdW": [-0.59, 0.08, 11.6, 11.7, 11.8], "RPBE": [-0.69, 0.09, 11.5, 11.7, 11.8], "bonds_at_the_saddle": "Al–C 2.30 Å", "log10_prefactor": 12.5}, {"step": "Al(CH3)3* → Al(CH3)3(g)", "rev-vdW-DF2": [1.33, 1.33, 5.2, 7.5, 9.0], "r²SCAN+rVV10": [1.7, 1.7, 1.2, 4.2, 6.3], "optB88-vdW": [1.21, 1.21, 6.4, 8.5, 9.9], "RPBE": [0.18, 0.18, 13.0, 13.1, 13.1], "log10_prefactor": 19.1}], "(Cp)*": [{"step": "(Cp)* → cyclo[CCHCHCHCH]* + H*", "rev-vdW-DF2": [0.2, 0.78, 6.6, 7.9, 8.8], "r²SCAN+rVV10": [0.3, 0.87, 5.7, 7.1, 8.1], "optB88-vdW": [0.15, 0.74, 7.0, 8.2, 9.1], "RPBE": [0.2, 0.66, 7.9, 8.9, 9.7], "bonds_at_the_saddle": "C–H 1.69 Å", "log10_prefactor": 14.7}], "CH3*": [{"step": "CH3* → CH2* + H*", "values": "as above"}, {"step": "CH3* → CH3(g)", "rev-vdW-DF2": [2.3, 2.3, -7.2, -3.0, -0.2], "r²SCAN+rVV10": [2.32, 2.32, -7.3, -3.2, -0.3], "optB88-vdW": [2.18, 2.18, -5.8, -1.9, 0.8], "RPBE": [1.69, 1.69, -0.7, 2.3, 4.4], "log10_prefactor": 17.2}]}, "the_precursor_alone": {"about": "One dose and purge of the precursor on the clean face at 400 °C, in rev-vdW-DF2's simulation.", "gases_given_off_less_taken_up_per_nm2": {"H2(g)": 6.6, "CoCp2(g)": -2.2}, "left_on_each_nm2": {"CCHCHCC*": 4.3, "Co*": 0.29, "CCC*": 0.073}, "one_of_its_routes": "CoCp2(g) → Co(s) + 2 CCHCHCC* + 3 H2(g)", "steps": [{"step": "CoCp2(g) → CoCp2*", "values": "as above"}, {"step": "CoCp2* → Co(cyclo[CCHCHCHCH])(Cp)* + H*", "values": "as above"}, {"step": "Co(cyclo[CCHCHCHCH])(Cp)* → Co(Cp)* + cyclo[CCHCHCHCH]*", "values": "as above"}, {"step": "Co(Cp)* → Co(cyclo[CCHCHCHCH])* + H*", "rev-vdW-DF2": [0.32, 1.04, 2.7, 4.3, 5.5], "r²SCAN+rVV10": [0.18, 1.01, 3.0, 4.6, 5.7], "optB88-vdW": [0.46, 1.2, 0.9, 2.9, 4.3], "RPBE": [0.63, 1.37, -0.8, 1.5, 3.0], "bonds_at_the_saddle": "C–H 1.55 Å", "log10_prefactor": 13.5}, {"step": "Co(cyclo[CCHCHCHCH])* → Co* + cyclo[CCHCHCHCH]*", "rev-vdW-DF2": [0.59, 0.78, 5.4, 6.8, 7.7], "r²SCAN+rVV10": [1.8, 3.8, 5.2], "optB88-vdW": [0.52, 0.71, 6.2, 7.4, 8.3], "RPBE": [0.69, 0.83, 4.8, 6.3, 7.4], "bonds_at_the_saddle": "Co–C 2.81 Å", "log10_prefactor": 13.6}, {"step": "cyclo[CCHCHCHCH]* → cyclo[CCCHCHCH]* + H*", "times": "2", "rev-vdW-DF2": [-0.44, 0.43, 9.9, 10.5, 10.9], "r²SCAN+rVV10": [-0.65, 0.28, 11.4, 11.8, 12.0], "optB88-vdW": [-0.42, 0.46, 9.5, 10.2, 10.7], "RPBE": [-0.54, 0.31, 11.1, 11.5, 11.8], "bonds_at_the_saddle": "C–H 1.50 Å", "log10_prefactor": 14.3}, {"step": "cyclo[CCCHCHCH]* → CCHCHCHC*", "times": "2", "rev-vdW-DF2": [-1.17, 0.49, 8.0, 8.8, 9.5], "r²SCAN+rVV10": [-1.2, 0.56, 7.2, 8.2, 8.9], "optB88-vdW": [0.48, 8.1, 8.9, 9.5], "RPBE": [-1.21, 0.55, 7.4, 8.3, 9.0], "bonds_at_the_saddle": "C–C 2.10 Å", "log10_prefactor": 13.2}, {"step": "CCHCHCHC* → CCHCHCC* + H*", "times": "2", "rev-vdW-DF2": [0.36, 1.83, -4.7, -1.6, 0.6], "r²SCAN+rVV10": [0.25, 1.78, -4.2, -1.1, 1.0], "optB88-vdW": [0.44, 1.93, -5.7, -2.4, -0.1], "RPBE": [0.56, 2.08, -7.3, -3.7, -1.2], "bonds_at_the_saddle": "C–H 1.55 Å", "log10_prefactor": 14.5}, {"step": "2 H* → H2*, with no saddle by assumption", "times": "3", "note": "Many starts of H2* fell apart as they relaxed on the learned potential PET-MAD, so the simulation lets it split and rejoin with no saddle, beside any path that has one. DFT didn't test that.", "reaction_energy_eV": {"rev-vdW-DF2": 1.43, "r²SCAN+rVV10": 1.67, "optB88-vdW": 1.3, "RPBE": 1.2}}, {"step": "H2* → H2(g)", "times": "3", "rev-vdW-DF2": [0.04, 0.04, 11.6, 11.5, 11.4], "r²SCAN+rVV10": [0.04, 0.04, 11.7, 11.6, 11.5], "optB88-vdW": [0.05, 0.05, 11.5, 11.4, 11.3], "RPBE": [0.0, 0.0, 12.1, 11.9, 11.8], "log10_prefactor": 11.9}, {"step": "Co* → Co(s)", "values": "as above"}]}, "by_thermodynamics": {"about": "Each reactant's most favourable overall reaction by itself or with the film, whatever its rate, among the calculated solids and this network's gases, by rev-vdW-DF2's free energy at 300 °C.", "CoCp2": {"reaction": "CoCp2(g) → Co(s) + 15/2 C(s) + 5/2 CH4(g)", "electronic energy, and free energy at 200, 300 and 400 °C with each gas at 1 bar, in eV": {"rev-vdW-DF2": [-4.98, -5.65, -5.78, -5.89], "r²SCAN+rVV10": [-5.1, -5.76, -5.89, -6.0], "optB88-vdW": [-5.12, -5.78, -5.91, -6.03], "RPBE": [-3.95, -4.61, -4.74, -4.86]}, "agreement": "The functionals agree on the sign at 300 °C, where they differ by up to 1.17 eV, or 21% of its mean size."}, "Al(CH3)3": {"reaction": "Al(CH3)3(g) → 1/4 Al4C3(s) + 9/4 CH4(g)", "electronic energy, and free energy at 200, 300 and 400 °C with each gas at 1 bar, in eV": {"rev-vdW-DF2": [-1.58, -1.92, -1.98, -2.05], "r²SCAN+rVV10": [-1.71, -2.04, -2.11, -2.17], "optB88-vdW": [-1.54, -1.87, -1.94, -2.01], "RPBE": [-1.28, -1.62, -1.69, -1.75]}, "agreement": "The functionals agree on the sign at 300 °C, where they differ by up to 0.42 eV, or 22% of its mean size."}}, "decomposition_in_the_gas": {"method": "Single points in Gaussian bases in our DFT code, on PBE0-D3(BJ) structures, for the single steps that a search with the learned potential OrbMol-v2 found likeliest. Saddles have transition-state theory's rates, and bonds that break without one a ceiling, from rejoining at every collision. The rates are for 10 Pa of the vapour in 100 Pa of N2, and are forward ones alone, so less is lost where the products rejoin. Surfaces, chains and routes of several steps aren't counted, and can be far faster. Against 5 measured rates of silanes' and aluminium alkyls' eliminations at high pressure, the rates were off by a mean factor of 18.1 in ωB97M-V, 19.8 in PBE0-D3(BJ) and 86.0 in r²SCAN-D4. As free-energy barriers, in ωB97M-V, 8 differences between them of over 0.2 eV (0.68 on average) were 29% off, and 100% had the right sign. So ωB97M-V missed our pass mark (tenfold, with differences under 50% off and 85% right in sign). No transition metal's rate was checked, nor the slowing at low pressure. These rates aren't in the simulation.", "CoCp2": {"fastest_at_400_°C": "CoCp2 → CoCp + Cp", "doubts": ["Some of these results are doubtful; see the notes after them."], "log10 of a ceiling on the calculated channels' forward rate per second at 200, 300 and 400 °C": {"ωB97M-V": [-18.3, -11.6, -6.9], "PBE0-D3(BJ)": [-18.1, -11.4, -6.7], "r²SCAN-D4": [-22.8, -15.3, -10.0], "ωB97M(2)": [-30.3, -21.5, -15.3], "CCSD(T)": [-26.1, -18.1, -12.4]}, "notes_on_the_results": {"doubts": ["ωB97M-V's energy of CoCp2 → CoCp + Cp is 71 kJ/mol below CCSD(T)'s 435 (both electronic), so the main value is unsure.", "The energy of CoCp2 → CoCp + Cp by ωB97M(2) lies 68 kJ/mol outside the other functionals' 361 to 404 (all electronic). Either side may be wrong."]}}, "Al(CH3)3": {"fastest_at_400_°C": "Al(CH3)3 → Al(CH3)2 + CH3", "log10 of a ceiling on the calculated channels' forward rate per second at 200, 300 and 400 °C": {"ωB97M-V": [-21.6, -14.8, -9.9], "PBE0-D3(BJ)": [-18.9, -12.6, -8.1], "r²SCAN-D4": [-17.6, -11.4, -7.1], "ωB97M(2)": [-21.1, -14.3, -9.6], "CCSD(T)": [-20.3, -13.7, -9.0]}}}}, "simulated_growth": {"about": "Simulated every 25 °C. Growth is the metal's atoms a nm² in the last cycle, and counts from 0.15. It's unlimited, as in chemical vapour deposition, if it's over 30 or if a dose of the precursor by itself still deposits over a quarter as much after 200 to 1,900 s of it, on the shared steps, which lack any traps or routes that this cycle's add. That deposit may then still be changing, by tenfold or more. What one reactant deposits otherwise is named at about that share, and etching is a net loss of the metal. Such rates assume an endless supply of gas. Self-limited growth needn't be saturated, since the cycle may clear the residues that stop a reactant by itself. A window is where growth is self-limited, the metal's share of the deposit is within 9 at.% of the film's, the precursor doesn't go on depositing with its residues, and no foreign solid is named. One is named only if it's favoured at the end of every dose (in unlimited growth, of the precursor's), among the elements and the incomplete set of compounds, nearly all binary, that were calculated. The face also has to hold over one atom a nm² of each of its foreign elements, even if only in whole ligands, so a solid may be favoured within a window too. Of several, the one that gains most for each of its atoms is named, though another may be more stable. All four functionals put every checked deposition from a halide, a carbonyl or RuO4 too far uphill, by about half of its enthalpy's mean size, so a lack of growth, or etching, may be false even where they agree.", "doubt": "The precursor's carbon has no sink in the model's main runs, so any that stays shuts the face, and limits the growth by assumption. A lack of deposition by the precursor alone, or a window's upper end, is therefore no sign that it's stable. In the other limit, if its carbon can also become graphite with no barrier, which may be too easy, the precursor alone first goes on depositing at 325 °C in rev-vdW-DF2. Only bare C atoms and chains become graphite, so any other fragments can jam the face, and delay that by over 100 K.", "rev-vdW-DF2": {"outcomes": {"50 to 650 °C": "no growth of CoAl, with solid C favoured"}, "°C": [100, 150, 200, 250, 300, 350, 400], "Co in a cycle": [0, 0, 0, 0, 0, 0, 0], "Al in a cycle": [0, 0, 0, 0, 0, 0, 0], "Co from the precursor alone, with no sink for its carbon": [0.016, 0, 0, 0, 0, 0, 0], "Co from the precursor alone, if its residues can form solids, and its carbon graphite, with no barrier": [0.016, 0, 0, 0, 0.027, 1.4, 2.4], "C left in broken ligands by its first dose": [10, 20, 22, 22, 22, 22, 22], "at_400_°C_where_the_cycles_give_no_growth": {"left_on_each_nm2": {"Al(CH3)*": 5.6, "CCHCHCC*": 4.3, "CCC*": 0.48, "Co*": 0.28}, "most_limiting_step": "The face is still slowly filling with C, of which the doses remove less than they bring."}}, "r²SCAN+rVV10": {"outcomes": {"50 to 650 °C": "no growth of CoAl, with solid C favoured"}, "°C": [100, 150, 200, 250, 300, 350, 400], "Co in a cycle": [0, 0, 0, 0, 0, 0, 0], "Al in a cycle": [0, 0, 0, 0, 0, 0, 0], "Co from the precursor alone, with no sink for its carbon": [0, 0, 0, 0, 0, 0], "Co from the precursor alone, if its residues can form solids, and its carbon graphite, with no barrier": [0, 0, 0.61, 2.8, 26], "C left in broken ligands by its first dose": [9.6, 20, 22, 22, 22, 22], "at_400_°C_where_the_cycles_give_no_growth": {"left_on_each_nm2": {"Al(CH3)*": 6.6, "CCHCHCC*": 4.0, "CCC*": 0.31, "CCHCC*": 0.15}}}, "optB88-vdW": {"outcomes": {"50 to 650 °C": "no growth of CoAl, with solid C favoured"}, "°C": [100, 150, 200, 250, 300, 350, 400], "Co in a cycle": [0, 0, 0, 0, 0, 0, 0], "Al in a cycle": [0, 0.0054, 0, 0, 0, 0, 0], "Co from the precursor alone, with no sink for its carbon": [0.011, 0, 0, 0, 0, 0, 0], "Co from the precursor alone, if its residues can form solids, and its carbon graphite, with no barrier": [0.011, 0, 0, 0, 0, 0.26, 2.2], "C left in broken ligands by its first dose": [9.6, 19, 22, 22, 22, 22, 22], "at_400_°C_where_the_cycles_give_no_growth": {"left_on_each_nm2": {"Al(CH3)*": 6.6, "CCHCHCC*": 4.4, "Co*": 0.34, "CCC*": 0.11}, "most_limiting_step": "Al(CH3)* → Al* + CH3*, in the dose and purge of Al(CH3)3. Its barrier on the bare face is 1.37 eV. Made ten times faster both ways, it raises the growth a few cycles later from 7.9e-07 to 6.8e-06, the most of 1 tried that pile up no residue. Over the last 20 of 200 more cycles the mean growth is 3.9e-06 with that haste, and 8.9e-07 without."}}, "RPBE": {"outcomes": {"50 to 650 °C": "no growth of CoAl, with solid C favoured"}, "°C": [100, 150, 200, 250, 300, 350, 400], "Co in a cycle": [0, 0, 0, 0, 0, 0, 0], "Al in a cycle": [0, 0, 0, 0, 0, 0, 0], "Co from the precursor alone, with no sink for its carbon": [0, 0, 0, 0, 0, 0, 0], "Co from the precursor alone, if its residues can form solids, and its carbon graphite, with no barrier": [0, 0, 0, 0, 0, 0, 0.017], "C left in broken ligands by its first dose": [0.013, 0.024, 0.058, 0.11, 0.15, 0.2, 0.27], "at_400_°C_where_the_cycles_give_no_growth": {"left_on_each_nm2": {"Al(CH3)*": 4.4, "CCC*": 4.0, "Al*": 2.8, "CCHCHCC*": 0.63}}}, "rev-vdW-DF2, if every adsorbate crowds every other": {"50 to 650 °C": "no growth of CoAl, with solid C favoured"}}, "one_simulated_cycle": {"about": "Cycle 100 of rev-vdW-DF2's simulation at 400 °C, on each nm². Only the largest amounts are given.", "doses": [{"dose": "CoCp2", "gases_given_off_less_taken_up": {}, "left_after_its_purge": {"Al(CH3)*": 5.6, "CCHCHCC*": 4.3, "CCC*": 0.48, "Co*": 0.28}, "change_in_solids": {}}, {"dose": "Al(CH3)3", "gases_given_off_less_taken_up": {"CH3(g)": 0.014, "Al(CH3)3(g)": -0.0087}, "left_after_its_purge": {"Al(CH3)*": 5.6, "CCHCHCC*": 4.3, "CCC*": 0.48, "Co*": 0.28}, "change_in_solids": {}}], "atoms_still_piling_up_in_each_cycle": {"H": 0.026, "C": 0.011, "Al": 0.0087}}, "simulated_window_up_to_400_°C": {"rev-vdW-DF2": "none", "r²SCAN+rVV10": "none", "optB88-vdW": "none", "RPBE": "none", "agreement": "No functional has one.", "rev-vdW-DF2, if every adsorbate crowds every other": "none"}}